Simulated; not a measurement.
{"formula": "Ba4Nb2O9", "space_group": "P6_3/m", "property": "thermal expansion", "method": {"name": "the quasi-harmonic approximation to first order (Grüneisen's relation), by finite displacements in r²SCAN", "program": "The DFT code for the forces and stresses, with our own scripts for the phonons and their sums", "known_error": "In our test of r²SCAN on 31 insulators without moments, mostly simple and all bonded in three dimensions, which left out unsettled results, the mean coefficient near 300 K was typically 9% from the measured one, and nine in ten were within 20%."}, "notes": ["The remaining notes are on the crystal's structure and ground state.", "In a wide-gap oxide of Ti, V, Nb, Ta, Mo or W, the gap in r²SCAN is typically 0 to 15% below the measured edge of absorption, by our tests."], "caution": "Some of these results are doubtful; see the notes after them.", "values": {"mean_linear_expansion_at_300_K_1e-6_per_K": null}, "structure": {"cell": {"a": 6.089, "c": 16.547}, "sites": [["Ba", "2a", 0, 0, 0.25], ["Ba", "2b", 0, 0, 0], ["Ba", "4f", "1/3", "2/3", 0.1351], ["Nb", "4f", "1/3", "2/3", 0.6591], ["O", "6h", 0.4733, 0.0431, 0.25], ["O", "12i", 0.1101, 0.3553, 0.6088]], "relaxed_in": "r²SCAN", "starting_structure": "a calculated one from the Materials Project"}, "ground_state": {"method": "r²SCAN", "program": "dft", "energy_above_hull_meV_per_atom": 0, "magnetic_order": "none"}, "notes_on_the_results": {"notes": ["The expansion isn't settled, since its modes vary so much over the zone that these wavevectors don't stand for them, to judge by the learned potentials PET-OMAD and PET-MAD, on structures that the potentials relaxed and DFT didn't. Also, at the wavevectors that were sampled some modes change so steeply with strain that by 300 K the terms which this first-order theory leaves out are large. The mode most at fault lies at 10 cm⁻¹, with 43% of its kinetic energy on Ba, and has a Grüneisen parameter of −104.5. Taken at face value it gives a mean linear coefficient of −1.9 × 10⁻⁶/K. The numbers that follow may be far off, and aren't counted as results. The phonons are frozen waves at one special wavevector, in a supercell of 60 atoms, with the crystal pulled and pushed by up to 0.8%. The wavevectors were chosen from the lattice alone, since none of the learned potentials could guide the choice.", "At 300 K the mean linear coefficient is −1.9 × 10⁻⁶/K: 7.1 across c and −20.0 along c. The mean coefficient is −4.9 at 100 K, −2.9 at 200 K, −1.4 at 400 K, −1.2 at 500 K and −0.9 at 700 K. By 1000 K its length along an axis has changed by over 1.7%, beyond which this first-order theory isn't trusted. At face value, and if the crystal stays solid, it gives −0.8 at 1000 K, −0.7 at 1300 K and an average of −1.1 from 300 to 1000 K, which isn't counted as a result. The modes and the stiffness are kept as at 0 K, so above 300 K a real crystal's coefficient usually rises further than these do.", "At 300 K the coefficient is the mean Grüneisen parameter, −0.23, times the heat capacity, 1.93 J/(K cm³), over three times the bulk modulus, 78.3 GPa by Reuss's bound, all at the volume that zero-point motion gives at 0 K. The first two multiply to the thermal pressure coefficient, by which the pressure rises at fixed volume: −0.45 MPa/K. The full quasi-harmonic approximation, which lets the crystal soften as it swells, runs away by 300 K. Here the full approximation takes each frequency as a straight line in the strain. In our test on seven cubic crystals, a fifth to a third of its rise over the first-order value came from that simplification.", "The lowest third of the modes, at 85 cm⁻¹ on average and with 70% of their kinetic energy on Ba, have a Grüneisen parameter of −1.89, and add −6.2 × 10⁻⁶/K to the mean coefficient. For the middle third (231 cm⁻¹, 72% on O) those are 0.97 and 2.9, and for the highest (530 cm⁻¹, 89% on O) 0.68 and 1.4. Each parameter may be off by 0.4 or more.", "Modes with a negative Grüneisen parameter, which stiffen as the crystal swells, take 9.3 × 10⁻⁶/K from the mean coefficient, which is more than the rest adds. They lie at 18 cm⁻¹ on average, with 45% of their kinetic energy on Ba.", "If the cell were held, the thermal pressure would grow by 0.38 across c and −1.24 along c, in MPa/K. The compliances that turn that into strain, at the volume of 0 K, are S₁₁ + S₁₂ = 6.76, S₁₃ = −3.65 and S₃₃ = 13.9 per TPa.", "Zero-point motion changes the static crystal's volume by +0.45%, and warming to 300 K by a further −0.36%, which makes 17.73 Å³ per atom. That takes the bulk modulus from the static crystal's 79.9 GPa to 79.7. The heat capacity at 300 K is 20.7 J/(K·mol of atoms) at constant volume, and 20.7 at constant pressure.", "The calculated modes' frequencies follow, in cm⁻¹ at the volume of 0 K, with each one's Grüneisen parameter under an even pressure in brackets. At M: 14 (−72), 33 (−7.28), 38 (−4.25), 55 (−0.80), 60 (−0.13), 62 (2.14), 62 (2.75), 62 (0.91), 68 (0.95), 73 (0.59), 74 (0.97), 77 (0.90), 78 (1.71), 79 (1.28), 81 (−0.15), 82 (1.14), 87 (0.78), 91 (1.16), 93 (1.78), 95 (0.97), 97 (1.74), 97 (1.18), 112 (0.41), 116 (1.25), 117 (1.19), 121 (1.16), 122 (0.90), 124 (2.43), 133 (0.54), 136 (0.31), 141 (0.34), 143 (1.06), 160 (0.29), 162 (0.80), 174 (1.19), 174 (0.82), 180 (1.54), 181 (1.11), 182 (1.31), 186 (2.06), 187 (1.06), 190 (1.45), 192 (2.15), 194 (0.54), 207 (1.09), 208 (1.37), 220 (0.85), 223 (0.80), 265 (1.19), 267 (1.17), 292 (0.48), 292 (0.47), 297 (1.15), 298 (1.18), 304 (0.55), 307 (0.50), 314 (0.97), 317 (0.97), 330 (0.00), 334 (0.27), 338 (0.49), 339 (0.54), 354 (0.07), 354 (0.17), 2 × 403 (0.59), 421 (0.60), 426 (0.54), 429 (0.83), 430 (0.82), 434 (0.88), 436 (0.93), 451 (0.71), 454 (0.71), 469 (0.77), 471 (0.74), 479 (0.76), 483 (0.79), 620 (0.89), 625 (0.88), 629 (0.98), 634 (0.96), 646 (0.76), 669 (0.69), 716 (0.84), 735 (0.71), 745 (0.80), 749 (0.78), 769 (0.69), 777 (0.72).", "In DFT the crystal has no imaginary mode at the wavevectors that were calculated for these numbers, at the volume that it has at rest. It is stable throughout the zone in the learned potentials PET-OMAD, PET-MAD and PET-OMat, on structures that the potentials relaxed and DFT didn't. Left out are defects, melting and other changes of phase, and any anharmonicity beyond the modes' shift with strain.", "In its harmonic spectrum, by frozen waves, a mode at Γ or on the zone's boundary is too soft, beside the calculation's noise, to be sure of its frequency or that it's real."]}, "run_times": {"this_property": ["The learned potential PET-OMAD, relaxation, and quasi-harmonic phonons in supercells (30-atom unit cell): 5.2 min on 4 vCPUs (AMD EPYC).", "The learned potential PET-MAD, relaxation, and quasi-harmonic phonons in supercells (30-atom unit cell): 5.7 min on 4 vCPUs (AMD EPYC).", "The learned potential PET-OMat, relaxation, and quasi-harmonic phonons in supercells (30-atom unit cell): 5.2 min on 4 vCPUs (AMD EPYC).", "r²SCAN single point, 24 runs (30 atoms, 50 k-points): 27 to 36 s each on 4 vCPUs (Intel Xeon), summing to 12 min.", "r²SCAN single point, 104 runs (60 atoms, 12 k-points): 11 to 63 s each on 16 vCPUs, summing to 48 min.", "Together these used 15 vCPU-hours."]}}